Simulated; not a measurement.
{"formula": "OsSi", "space_group": "P2_13", "property": "relaxed structure and ground state", "method": {"name": "PBEsol", "program": "VASP 6.6.1", "in_general": "The crystal is relaxed with density functional theory in VASP, a plane-wave PAW code, using PBEsol, a GGA functional, with spin. DFT starts from a learned potential's guess (PET-MAD or PET-OMat) where that lies near the starting structure, and from the starting structure too where the guess goes far. A few collinear magnetic orders are tried wherever a moment survives, and the relaxation keeps the starting symmetry unless such an order lowers it. All this is at 0 K, for perfectly ordered crystals, without zero-point energy, spin–orbit coupling, a Hubbard U or long-range dispersion forces. VASP gives the energies, forces and stresses, and our own optimiser moves the atoms and the cell, with the stress corrected for the finite cutoff."}, "structure": {"cell": {"a": 4.744}, "sites": [["Os", "4a", 0.1239, 0.1239, 0.1239], ["Si", "4a", 0.4133, 0.4133, 0.4133]], "relaxed_in": "PBEsol", "starting_structure": "a measured one from the Crystallography Open Database", "before_relaxation": {"space_group": "P2_13", "cell": {"a": 4.729}, "sites": [["Os", "4a", 0.11, 0.11, 0.11], ["Si", "4a", 0.41, 0.41, 0.41]]}}, "values": {"volume_Å3_per_atom": 13.35, "density_g_per_cm3": 13.58, "formation_energy_eV_per_atom": -0.409, "band_gap_eV": 0.49, "least_direct_gap_eV": 0.55, "magnetic_order": "none"}, "measured": ["Measured at an unlisted temperature: a = 4.729 Å (Korst et al., Journal of Physical Chemistry 61, 1541, 1957; COD 1527671). The relaxed volume is 0.9% larger. In the measured cell, the relaxed fractional coordinates put every atom within 0.12 Å of its measured place."], "notes_on_the_results": {"notes": ["Relaxed OsSi: space group P2_13, 8 atoms in the primitive cell, 13.35 Å³ per atom, 13.58 g/cm³", "Neighbours: Os has 7 Si (1 at 2.38, 3 at 2.42 and 3 at 2.74 Å) and 6 Os at 2.91 Å. Si has 7 Os (1 at 2.38, 3 at 2.42 and 3 at 2.74 Å). The shortest Si–Si distance is 2.95 Å.", "Formation energy: −0.409 eV per atom, from hcp Os (space group P6_3/mmc) and Si (space group Fd-3m).", "Magnetism: no moments survive from a start with parallel spins.", "Band gap (PBEsol): 0.49 eV, indirect, from a point near k = (0.28, 0, 0) to a point near k = (0.39, 0.08, 0). At their nearest, the two edges' k-points lie 0.18 Å⁻¹ apart. The least direct gap is 0.55 eV, at a point near k = (0.35, 0.08, 0). Here k is in the reciprocal axes of the conventional cell."]}, "run_times": {"this_calculation": ["VASP, PBEsol single point, 3 runs (8 atoms): from 14 s (250 k-points) to 23 s (256 k-points) on 16 vCPUs, summing to 57 s.", "The learned potential PET-OMat, finite-difference Hessian to precondition DFT's relaxation (8 atoms): 10 s on 4 vCPUs (AMD EPYC).", "VASP, PBEsol relaxation (8 atoms, 5×5×5 k-mesh, 3 steps): 29 s on 16 vCPUs (AMD EPYC).", "VASP, PBEsol single point with band energies (8 atoms, 250 k-points, bands at 125 k-points): 39 s on 16 vCPUs (Intel Xeon).", "Together these used 34 vCPU-minutes."]}}